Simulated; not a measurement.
{"formula": "CuScSb2S5", "space_group": "Cmc2_1", "property": "point defect", "of": {"defect": "Cu vacancy"}, "method": {"name": "DD-RSH-CAM supercell at one k-point, with the atoms held where r²SCAN+rVV10 left them after a search in PBEsol, and corrected for its size", "program": "VASP 6.6.1, with our DFT code for the band gap and the permittivities, and pydefect 0.10.1 for the correction"}, "notes": ["Charges from +1 to −1 were calculated, in a supercell of 54 atoms whose images lie 10.6 Å apart. There, at one mean-value k-point, away from Γ, VASP relaxed seven defect structures with PBEsol, and then, with r²SCAN+rVV10, the best at each charge that the defect held. A relaxation stops, often at its first step in the second functional, once it is predicted to gain under 4 meV more in the first or 8 meV in the second, and that gain is counted. One that runs out of steps may have up to 50 meV left. The size correction (after Kumagai and Oba) uses a static permittivity of 13 to 40 by axis.", "A shallow level's depth isn't the hybrid's own, since the model takes its mass and permittivity from the study in r²SCAN.", "The remaining notes are on the crystal's structure and ground state.", "r²SCAN+rVV10 puts Cu's and Ag's filled d levels too high, so such a compound's gap is typically 0.6 to 1.1 eV too narrow, and can close."], "caution": "Some of these results are doubtful; see the notes after them.", "values": {"host_band_gap_eV": 1.68, "stable_charges": [0, -1], "transition_levels": [{"charges": "0/-1", "above_valence_band_eV": 0.03, "below_conduction_band_eV": 1.66, "kind": "shallow acceptor"}]}, "structure": {"cell": {"a": 3.777, "b": 17.925, "c": 11.718}, "sites": [["Cu", "4a", 0, 0.0737, 0], ["Sc", "4a", 0, 0.2997, 0.4495], ["Sb", "4a", 0, 0.3491, 0.7845], ["Sb", "4a", 0, 0.4123, 0.1866], ["S", "4a", 0, 0.0058, 0.163], ["S", "4a", 0, 0.1524, 0.4346], ["S", "4a", 0, 0.189, 0.0922], ["S", "4a", 0, 0.2115, 0.795], ["S", "4a", 0, 0.4412, 0.395]], "relaxed_in": "r²SCAN+rVV10", "starting_structure": "a calculated one from the Alexandria database"}, "ground_state": {"method": "r²SCAN+rVV10", "program": "our DFT code", "energy_above_hull_meV_per_atom": 16, "magnetic_order": "none"}, "notes_on_the_results": {"notes": ["VASP then ran DD-RSH-CAM on three of the defect's structures and on the perfect cell, with the atoms held. Those are the states that were stable in r²SCAN or might become so, and the hybrid hasn't tested any other charge. The valence-band top is the perfect cell's highest level, moved by r²SCAN's step from its k-point to the true top, and the gap of 1.7 eV is DD-RSH-CAM's by our DFT code. These values leave out spin–orbit coupling, which narrows the ground state's gap by 0.02 eV. DD-RSH-CAM's share of exact exchange falls from 100% at short range to 11% at long range, which is the inverse of the crystal's electronic permittivity, and is half way between at 0.4 Å. In our tests DD-RSH-CAM gives Cu₂O its measured gap, but makes those of CuCl, CuBr and CuI 0.5 to 0.8 eV too wide.", "As the Fermi level rises through the gap, the defect's charge goes from 0 to −1. (0/−1) is shallow: no deeper state of its hole was found, and a hydrogen-like model with a calculated band mass of 0.82 free-electron masses binds it by roughly 0.027 eV. No positive state was found to be stable in the gap (though +1 misses by only 0.01 eV).", "Counting from the valence-band top, the study from r²SCAN+rVV10's energies, in HSE06's gap of 1.6 eV, has (0/−1) shallow, about 0.027 eV from the valence-band top by a hydrogen-like model.", "At a charge of −1, its 4 nearest S (at first 2.27 to 2.33 Å away) move by up to 0.1 Å outwards and 0.1 Å inwards.", "In DD-RSH-CAM some of the charge is in a band at a charge of 0, so that state is left out.", "At a charge of +1, DD-RSH-CAM leaves a force of 0.9 eV/Å, net of any in the perfect cell, on an atom of a localised state that misses being stable by 0.01 eV, so that state might gain up to some tenths of an eV by relaxing.", "These further numbers aren't settled. A state at a charge of 0 isn't counted, since some of the charge is in a band. If it is counted, then by DD-RSH-CAM's own states, at +1, 0 and −1, (0/−1) lies 0.01 eV inside the valence band. The energy of so spread a hole depends on the cell. At its one k-point, the perfect crystal's highest filled level lies 0.30 eV below the valence-band top, and the hole gains up to 0.18 eV by exchange with itself."], "on_the_method": {"known_error": "This sort of defect wasn't checked systematically, but donors' levels deeper than 0.1 eV were 0.4 eV from measured ones on average, and anion vacancies' 0.2 eV."}}, "run_times": {"this_property": ["Our DFT code, r²SCAN DFPT permittivity and Born charges with their ground state (18 atoms, 81 k-points, further k-points of its own for the field's response): 1.9 min on 16 vCPUs (Intel Xeon).", "Our DFT code, RPA@r²SCAN dielectric matrix at one q-point with its ground state (18 atoms, 3 k-points, 1,655 empty bands, 150 eV screening cutoff): 2.4 min on 16 vCPUs (Intel Xeon).", "Our DFT code, DD-RSH-CAM single point (18 atoms, 60 k-points): 3.6 min on 32 vCPUs (Intel Xeon).", "Our DFT code, DD-RSH-CAM's screened stand-in single point with band energies (18 atoms, 60 k-points, bands at 2 k-points): 4.3 min on 32 vCPUs (Intel Xeon).", "Our DFT code, r²SCAN single point, 2 runs (18 atoms): 16 s (24 k-points) and 47 s (120 k-points) on 4 vCPUs (AMD EPYC).", "Our DFT code, r²SCAN single point with band energies, 2 runs (18 atoms, 81 k-points): 16 s (bands at 16 k-points) and 26 s (bands at 86 k-points) on 16 vCPUs (AMD EPYC).", "Our DFT code, HSE06 single point with band energies (18 atoms, 60 k-points, bands at 2 k-points): 2.4 min on 32 vCPUs (Intel Xeon).", "Our DFT code, r²SCAN single point with band energies (18 atoms, 81 k-points, bands at 4 k-points): 25 s on 4 vCPUs (Intel Xeon).", "Our DFT code, r²SCAN DFPT Γ-point phonons, permittivity and Born charges with their ground state (18 atoms, 81 k-points, further k-points of its own for the field's response): 2.3 min on 16 vCPUs (Intel Xeon).", "pydefect, finite-size charge corrections, 9 runs: 2 to 3 s each on 4 vCPUs (AMD EPYC), summing to 23 s.", "Its runs, timed or not, include those on the perfect crystal, and the semilocal search for the defect's structures."]}}